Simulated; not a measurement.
{"formula": "Sc5Ga2Ge", "space_group": "I4/mcm", "property": "orbital make-up of the electronic states", "method": {"name": "r²SCAN, with Löwdin's projections of the states", "program": "our DFT code", "known_error": "In our tests on 61 crystals, our DFT code and VASP agreed within 0.05 eV on a centre and 1 point on a share nine times in ten, but another choice of orbitals often changes a share by 10 to 60% of itself, and typically moves a centre by 0.1 eV, or by 0.3 for an early metal's d and 0.7 for a metal's p."}, "notes": ["Our DFT code projects the states on free atoms' orbitals, made orthogonal by Löwdin's method, and our own script averages over energy, so counts and shares are approximate.", "A shell's centre is the mean energy of the middle 80% of its filled states, over all its element's atoms, and its marks are the means around their 10% and 90% points. Its count includes its share of the bonds, so a formally empty shell has one too.", "Energies are from the Fermi level, and states are counted down to −17 eV. A shell may have gaps between its marks, so its centre is a mean and needn't be a level. Weight in a distant band can pull a mark far out, and the centre too.", "Densities of states are of both spins, and are converged to about 5%, except beside narrow peaks and in dips. Those at the Fermi level are averaged over about 0.1 eV, so beside a steep edge they take in its tail.", "The rest of the states lies in shells that aren't named, such as most elements' outer s, or in no orbital, as between the atoms. Most metals' empty p shells aren't projected on, so their neighbours' counts and shares take in part of that weight.", "The d shell of Sc is wide enough to take in part of the neighbours' states, so its weight in the filled states and at the Fermi level can be too high."], "caution": "The crystal's structure or ground state is in some doubt; see the notes after the results.", "values": {"filled_shells": {"Sc 3d": {"electrons_per_atom": 1.8, "centre_eV": -1.5, "lower_mark_eV": -4.8, "upper_mark_eV": -0.2}, "Ga 4s": {"electrons_per_atom": 1.2, "centre_eV": -6.59, "lower_mark_eV": -8.0, "upper_mark_eV": -3.7}, "Ga 4p": {"electrons_per_atom": 2.7, "centre_eV": -2.07, "lower_mark_eV": -5.1, "upper_mark_eV": -0.8}, "Ge 4s": {"electrons_per_atom": 1.5, "centre_eV": -8.67, "lower_mark_eV": -9.1, "upper_mark_eV": -6.5}, "Ge 4p": {"electrons_per_atom": 3.5, "centre_eV": -2.49, "lower_mark_eV": -3.8, "upper_mark_eV": -1.1}}, "states_at_the_fermi_level_per_eV_per_atom": 0.72, "mean_states_per_eV_per_atom_in_ranges_from_the_fermi_level": {"−1.5 to 0 eV": 0.76, "−0.3 to 0 eV": 0.58, "0 to 0.3 eV": 1.16, "0 to 1.5 eV": 0.93}, "shares_at_the_fermi_level_percent": {"Sc 3d": 84, "Ga 4p": 7, "Ge 4p": 1, "Ga 4s": 1, "the rest": 8}, "states_at_the_fermi_level_per_eV_per_atom_of_its_element": {"Sc 3d": 0.96, "Ga 4s": 0.015, "Ga 4p": 0.2, "Ge 4s": 0.004, "Ge 4p": 0.052}}, "structure": {"cell": {"a": 7.209, "c": 12.589}, "sites": [["Sc", "4c", 0, 0, 0], ["Sc", "16l", 0.1638, 0.6638, 0.1483], ["Ga", "8h", 0.3701, 0.8701, 0], ["Ge", "4a", 0, 0, 0.25]], "relaxed_in": "r²SCAN", "starting_structure": "a calculated one from the Alexandria database"}, "ground_state": {"method": "r²SCAN", "program": "our DFT code", "energy_above_hull_meV_per_atom": 40, "magnetic_order": "ferromagnetic", "kind_of_order_is_decided_in_this_method": false}, "notes_on_the_results": {"notes": ["Within 1.5 eV of the Fermi level the density of states, per eV and atom and averaged over about 0.1 eV, is highest (1.55) at +0.40 eV. It stays above half of that from +0.03 to +0.93 eV. Within 1.5 eV of the Fermi level it is lowest (0.29) at +1.35 eV.", "The remaining notes are on the crystal's structure and ground state.", "The magnetic order is undecided, since the lowest states are too close to rank with confidence. DFT often gives a metal weak moments that the real one lacks, so this one's may not be real."]}, "run_times": {"this_property": ["Our DFT code, r²SCAN single point with density of states (16 atoms, 6×6×6 k-mesh, 11×11×11 k-mesh for the density of states, spin-polarised): 78 s on 16 vCPUs (AMD EPYC)."]}}